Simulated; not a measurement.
{"formula": "Zn2SnO4", "space_group": "P4_122", "property": "Pockels effect", "method": {"name": "r²SCAN perturbation theory for χ⁽²⁾, the Raman tensors, the Born charges and the vibrations at Γ, in a clamped cell at 0 K and at low optical frequency", "program": "The DFT code, with our own scripts for combining those by Veithen, Gonze and Ghosez's formula", "known_error": "In our tests on ten bulk crystals with gaps over 1.5 eV in r²SCAN, a main entry was typically 16% from the measured one and 0.6 to 1.3 times it, but three or four times off against films of AlN and GaN, and other entries were rougher."}, "notes": ["r is in Voigt's notation, with x, y and z along a, b and c. Symmetry gives the entries that aren't listed, and all change sign in the inverted crystal.", "Each largest value is over all polarisations of the light and directions of the field. The field's sense, which isn't given, is the one that makes r positive, and its parts' signs follow that.", "A field E changes the refractive index n by −n³rE/2.", "r²SCAN can make the gap of an oxide of Zn far too narrow and the electrons' response too large, as in our tests it made ZnO's d₃₃ three times what Zu et al. (arXiv:2304.14532) measured.", "The values leave out spin–orbit coupling.", "The remaining notes are on the crystal's structure and ground state.", "The gap of an oxide of Zn, Cd, In or tetravalent Sn in r²SCAN is often half the real one."], "values": {"largest_r_pm_per_V": 0.05, "largest_n3r_pm_per_V": 0.45, "largest_n3r_over_the_permittivity_along_the_field_pm_per_V": 0.04, "of_the_largest_r": {"light_polarised": "at θ = 45° from z, at any φ", "field": "at θ = 90° from z and at the light's φ plus 90°", "electrons_part_pm_per_V": 0.0, "ions_part_pm_per_V": 0.05, "clamped_permittivity_along_the_field": 10.9, "vibrations_that_give_most": [{"frequency_cm-1": 314, "part_pm_per_V": 0.07, "kinetic_energy": "86% on O and 11% on Sn"}, {"frequency_cm-1": 456, "part_pm_per_V": -0.07, "kinetic_energy": "96% on O"}, {"frequency_cm-1": 410, "part_pm_per_V": -0.05, "kinetic_energy": "93% on O"}]}, "r_pm_per_V": {"r41": 0.05}, "electrons_parts_pm_per_V": {"r41": 0.0}, "ions_parts_pm_per_V": {"r41": 0.05}, "refractive_indices_for_light_polarised": {"across c": 2.022, "along c": 2.021}}, "measured": ["Measured on Zn2SnO4 (Fd-3m): refractive index 2."], "structure": {"cell": {"a": 6.133, "c": 8.616}, "sites": [["Zn", "4a", 0, 0.2248, 0], ["Zn", "4c", 0.2539, 0.2539, 0.375], ["Sn", "4b", 0.5, 0.2339, 0], ["O", "8d", 0.0103, 0.2553, 0.756], ["O", "8d", 0.2574, 0.4775, 0.9901]], "relaxed_in": "r²SCAN", "starting_structure": "a calculated one from the Alexandria database"}, "ground_state": {"method": "r²SCAN", "program": "dft", "energy_above_hull_meV_per_atom": 8, "magnetic_order": "none"}, "notes_on_the_results": {"notes": ["The electrons' response keeps r²SCAN's own gap, which is about 2.0 eV on its k-mesh, though a mesh can miss the band edges. The cell is clamped, as above its acoustic resonances, so the part that a piezoelectric strain adds is left out.", "The product n³r is largest for about the same light and field as r.", "The ratio of n³r to the clamped permittivity along the field is largest for about the same light and field as r."]}, "run_times": {"this_property": ["r²SCAN DFPT Raman tensors and χ⁽²⁾ with their ground state (28 atoms, 48 k-points, 384-point k-mesh for the field's response in a reduced basis): 58 min on 16 vCPUs (Intel Xeon).", "r²SCAN DFPT Γ-point phonons, permittivity and Born charges with their ground state (28 atoms, 54 k-points, 96-point k-mesh for the field's response in a reduced basis): 28 min on 16 vCPUs (AMD EPYC).", "Together these used 23 vCPU-hours."]}}